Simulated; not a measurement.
{"formula": "CsHSeO4", "space_group": "P2_1/c", "property": "large polarons", "method": {"name": "r²SCAN, by Fröhlich's model and Feynman's solution of it, from the band masses, the Born charges and the vibrations at Γ", "program": "dft", "known_error": "In our tests on six simple semiconductors and halides, the electrons' coupling lay within 20% of the value that follows from measurements in five (listed by Devreese, arXiv:cond-mat/0004497) and was half of it in CuCl (whose measured phonon we took from memory), and holes, edges of d or f bands and compounds of Pb, Bi or Po weren't tested."}, "notes": ["Spin–orbit coupling is left out. Where an edge is made of the levels of Se, other than s levels, it can change that carrier's mass severalfold, and the other values change with the mass.", "Masses are in electron masses, at the polar phonons' energy from each band edge, and α is the Fröhlich coupling. The model leaves out short-range forces, which can trap a carrier whatever its α.", "Here k is in the reciprocal vectors of the cell that is given.", "The remaining notes are on the crystal's structure and ground state.", "The gap in r²SCAN is typically 20 to 30% too narrow, by our tests."], "caution": "Some of these results are doubtful; see the notes after them.", "structure": {"cell": {"a": 8.008, "b": 8.534, "c": 7.765, "beta": 111.24}, "sites": [["Cs", "4e", 0.2082, 0.1285, 0.2075], ["H", "4e", 0.3915, 0.7065, 0.9656], ["Se", "4e", 0.2548, 0.627, 0.2237], ["O", "4e", 0.1097, 0.734, 0.6396], ["O", "4e", 0.1779, 0.0177, 0.8078], ["O", "4e", 0.3516, 0.5671, 0.0817], ["O", "4e", 0.4358, 0.7097, 0.4003]], "relaxed_in": "r²SCAN", "starting_structure": "a calculated one from the Materials Project"}, "values": {"electron_frohlich_coupling": 4.45, "electron_polaron_binding_meV": 139, "electron_polaron_mass_m_e": 1.8, "hole_frohlich_coupling": 23.4, "hole_polaron_binding_meV": null, "hole_polaron_mass_m_e": null, "mean_longitudinal_polar_phonon_meV": 29}, "ground_state": {"method": "r²SCAN", "program": "dft", "energy_above_hull_meV_per_atom": 0, "magnetic_order": "none"}, "notes_on_the_results": {"notes": ["ε∞ is 2.43 and ε₀ is 5.75, and 1/ε∞ − 1/ε₀, as a mean over directions, is 0.236. The longitudinal polar modes that screen most lie between 11 and 119 meV. One mean stands for them only roughly.", "Electrons, at Γ: the conductivity mass is 0.59, and α uses ⟨√m⟩² = 0.59. Summed over the polar modes, α is 4.45, and with a mean phonon of 29 meV the length √(ħ/2mω) is 14.8 Å. The polaron is bound by 139 meV, and its mass is 1.8.", "Holes, at the zone-boundary point k = (0.5, 0, 0): the conductivity mass is 11, and α uses ⟨√m⟩² = 16. Summed over the polar modes, α is 23.44, and with a mean phonon of 29 meV the length √(ħ/2mω) is 2.8 Å. The polaron is bound by 1770 meV, and its mass is 290000. With the band's anisotropy, the coupling is taken to add to the polaron's mass as α = 33.86 would in a round band. By direction and band, the masses run from about 5.2 to 120 or more, so one mass stands for them only roughly. The polaron's binding and mass count as no value, since so strongly coupled a carrier may well trap itself and hop, which a large polaron's model doesn't describe."]}, "run_times": {"this_property": ["r²SCAN DFPT Γ-point phonons, permittivity and Born charges with their ground state (28 atoms, 3×3×3 k-mesh, further k-points of its own for the field's response): 77 s on 16 vCPUs (AMD EPYC).", "r²SCAN single point with band energies, 2 runs (28 atoms, 3×3×3 k-mesh, bands at 105 k-points): 19 to 21 s each on 16 vCPUs (AMD EPYC).", "Together these used 31 vCPU-minutes."]}}